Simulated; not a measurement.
{"formula": "C12H13BF2O4", "space_group": "P-1", "property": "spin–orbit splittings at the band edges", "method": {"name": "r²SCAN with spin–orbit coupling", "program": "dft", "known_error": "In our tests on 11 semiconductors with no atom heavier than tellurium, r²SCAN's split-off energies were typically 5% under the measured ones (in Carrier and Wei, arXiv:cond-mat/0403409), while its gaps are usually too narrow, and its spin splittings have had only one test against measurement (Sakano et al., arXiv:1205.3005)."}, "notes": ["The bands, and so the gap, were made self-consistent with spin–orbit coupling, with no atom moved.", "The crystal has an inversion, which with time reversal keeps every level twofold, so no band's spins are split.", "Coordinates of k are in the reciprocal axes of the conventional cell.", "The remaining notes are on the crystal's structure and ground state.", "In a crystal of molecules, the gap in r²SCAN+rVV10 was typically 35 to 45% narrower than by G₀W₀ in our tests."], "structure": {"cell": {"a": 6.678, "b": 8.466, "c": 11.406, "alpha": 82.01, "beta": 80.63, "gamma": 65.34}, "sites": [["C", "2i", -0.0044, 0.2271, 0.093], ["C", "2i", 0.0203, 0.3432, 0.1597], ["C", "2i", 0.1417, 0.1682, 0.9923], ["C", "2i", 0.2121, 0.1871, 0.4825], ["C", "2i", 0.1907, 0.4012, 0.123], ["C", "2i", 0.2527, 0.3236, 0.5336], ["C", "2i", 0.282, 0.656, 0.6969], ["C", "2i", 0.315, 0.2225, 0.9554], ["C", "2i", 0.3354, 0.341, 0.0226], ["C", "2i", 0.3682, 0.0206, 0.3129], ["C", "2i", 0.4707, 0.0349, 0.784], ["C", "2i", 0.4724, 0.1584, 0.8509], ["H", "2i", 0.0454, 0.2356, 0.4568], ["H", "2i", 0.137, 0.8166, 0.8807], ["H", "2i", 0.1166, 0.0812, 0.9408], ["H", "2i", 0.1458, 0.3577, 0.6173], ["H", "2i", 0.2416, 0.0695, 0.5425], ["H", "2i", 0.2116, 0.798, 0.6806], ["H", "2i", 0.2049, 0.4931, 0.1753], ["H", "2i", 0.2168, 0.4404, 0.4724], ["H", "2i", 0.3607, 0.5955, 0.614], ["H", "2i", 0.3478, -0.0188, 0.8031], ["H", "2i", 0.4049, 0.6141, 0.7599], ["H", "2i", 0.4247, 0.2761, 0.5517], ["H", "2i", 0.4691, 0.3836, -0.0056], ["B", "2i", 0.2148, 0.8163, 0.2841], ["O", "2i", 0.1106, 0.5955, 0.7398], ["O", "2i", 0.216, 0.9621, 0.3451], ["O", "2i", 0.3769, 0.7764, 0.1766], ["O", "2i", 0.3712, 0.1384, 0.375], ["F", "2i", 0.0046, 0.8678, 0.2524], ["F", "2i", 0.2671, 0.6707, 0.3643]], "relaxed_in": "r²SCAN+rVV10", "starting_structure": "a measured one from the Crystallography Open Database"}, "values": {"r²SCAN_gap_without_the_coupling_eV": 2.82, "r²SCAN_gap_with_the_coupling_eV": 2.82, "valence_top_at": "zone-boundary point k = (0, 0.5, 0)", "conduction_bottom_at": "near k = (0.22, 0.15, 0.49)", "valence_spin_splitting_meV": 0, "valence_spin_splitting_coefficient_α_eV_Å": 0, "conduction_spin_splitting_meV": 0, "conduction_spin_splitting_coefficient_α_eV_Å": 0}, "ground_state": {"method": "r²SCAN+rVV10", "program": "dft", "energy_above_hull_meV_per_atom": 172, "magnetic_order": "none"}, "notes_on_the_results": {"notes": ["Without the coupling, neither edge is a threefold level that lies clear of the other bands, so no split-off energy is given.", "The remaining notes are on the crystal's structure and ground state.", "Its volume ends 9% smaller than in the measured structure from which it began. The calculation leaves out thermal and zero-point expansion."]}, "run_times": {"this_property": ["r²SCAN single point, 2 runs (64 atoms): 5 s (18 k-points) and 29 s (80 k-points) on 16 vCPUs.", "r²SCAN single point with band energies, 3 runs (64 atoms, 18 k-points): from 15 s (bands at 15 k-points) to 36 s (bands at 52 k-points) on 16 vCPUs (Intel Xeon), summing to 73 s.", "r²SCAN+SOC single point with band energies (64 atoms, 18 k-points, with a search for the band edges over many further k-points): 57 s on 16 vCPUs (Intel Xeon).", "Together these used 44 vCPU-minutes."]}}